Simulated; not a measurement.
{"formula": "TiFeAl2", "space_group": "P4/mmm", "property": "altermagnetism and spin splitting", "method": {"name": "r²SCAN", "program": "dft", "known_error": "Its classing of a given order agreed with a second analysis for all 137 antiferromagnets in our tests, so it is as sure as the calculated order and structure."}, "notes": ["The remaining notes are on the crystal's structure and ground state.", "r²SCAN puts the magnetic metals Cr, Fe and Co too low in energy beside many of their compounds, so one that has been made can seem unstable, most of all where that element is among its competing phases.", "r²SCAN can give a metal moments that are too large, or that the real one lacks, and can choose the wrong order."], "values": {"is_altermagnet": false, "largest_spin_moment_within_a_sphere_μB": 2.59}, "structure": {"cell": {"a": 2.746, "c": 7.655}, "sites": [["Ti", "1a", 0, 0, 0], ["Fe", "1b", 0, 0, 0.5], ["Al", "2h", 0.5, 0.5, 0.2695]], "relaxed_in": "r²SCAN", "starting_structure": "a calculated one from the Alexandria database"}, "ground_state": {"method": "r²SCAN", "program": "dft", "energy_above_hull_meV_per_atom": 68, "magnetic_order": "antiferromagnetic"}, "notes_on_the_results": {"notes": ["In the calculated order, spins are parallel out to 6.14 Å, and opposed in all of the Fe–Fe pairs at 7.65 Å and in none at 7.77 Å. The real crystal's pattern can be another.", "It isn't an altermagnet, since a translation takes one spin's atoms to the other's, which makes the two spins' bands the same at every k-point. None of the orders that were searched is one."]}}